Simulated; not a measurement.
{"formula": "Nb3CoAl3Si2", "space_group": "P-62m", "property": "Bader charges", "method": {"name": "r²SCAN, with Bader's analysis of the density", "program": "our DFT code", "known_error": "In our tests on over 100 crystals, our DFT code's and VASP's mean charges of an element differed by 0.01 e in the median, and by about 0.3 e at most, in perchlorates, where our DFT code's match a calculation with all the electrons."}, "notes": ["A Bader charge is not an oxidation state: in a salt it's usually smaller, and in an alloy it also counts how the atoms share the space.", "Our own script averages the atoms' charges, and gives any maximum of the density on a bond between two like atoms of a non-metal or metalloid to those atoms.", "Electrons between the atoms, as in an electride, count as an atom's unless the density has a maximum there.", "The remaining notes are on the crystal's structure and ground state.", "r²SCAN puts the magnetic metals Cr, Fe and Co too low in energy beside many of their compounds, so one that has been made can seem unstable, most of all where that element is among its competing phases."], "values": {"mean_charges_e": {"Nb": 0.79, "Co": -3.18, "Al": 1.7, "Si": -2.15}, "mean_basin_volumes_Å3": {"Nb": 15.3, "Co": 22.5, "Al": 6.8, "Si": 21.4}}, "structure": {"cell": {"a": 6.557, "c": 3.531}, "sites": [["Nb", "3f", 0.4059, 0, 0], ["Co", "1a", 0, 0, 0], ["Al", "3g", 0.7555, 0, 0.5], ["Si", "2d", "1/3", "2/3", 0.5]], "relaxed_in": "r²SCAN", "starting_structure": "a calculated one from the Alexandria database"}, "ground_state": {"method": "r²SCAN", "program": "our DFT code", "energy_above_hull_meV_per_atom": 82, "magnetic_order": "none"}, "run_times": {"this_property": ["Our DFT code, r²SCAN single point with Bader charges (9 atoms, 896 k-points): 32 s on 4 vCPUs (AMD EPYC)."]}}